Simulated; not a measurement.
{"formula": "BiInS3", "space_group": "Pnma", "property": "point defect", "of": {"defect": "Pb on Bi's site"}, "method": {"name": "r²SCAN+rVV10 supercell at one k-point, searched from several starting structures in PBEsol, corrected for its size, and set against HSE06's band edges", "program": "VASP 6.6.1, with our DFT code for the band edges and the permittivity, and pydefect 0.10.1 for the correction", "known_error": "Twenty-four acceptors' levels were 0.26 eV from measured ones on average, and mostly too deep; formation energies were 0.5 eV off for Schottky and Frenkel pairs, nearly all in halides, and a like calculation of neutral oxygen vacancies was 0.8 eV off."}, "notes": ["Charges from +1 to −1 were calculated, in a supercell of 60 atoms whose images lie 10.1 Å apart. There, at one mean-value k-point, away from Γ, VASP relaxed seven defect structures with PBEsol, and then, with r²SCAN+rVV10, the best at each charge that the defect held. A relaxation stops, often at its first step in the second functional, once it is predicted to gain under 4 meV more in the first or 8 meV in the second, and that gain is counted. One that runs out of steps may have up to 50 meV left. The size correction (after Kumagai and Oba) uses a static permittivity of 18 to 35 by axis.", "Spin–orbit coupling is left out, and could move a level in the 6p shell of Pb by half an eV or more, though hardly one in its 6s shell.", "Only the nearest neighbours are listed, so longer bonds may be left out.", "The remaining notes are on the crystal's structure and ground state.", "Without spin–orbit coupling, the gap in r²SCAN+rVV10 of a compound of Pb, Bi or Po can be far wider than the real one, as it is in PbTe and Bi₂Te₃.", "With spin–orbit coupling a gap in r²SCAN+rVV10 is usually too narrow, so it needn't be nearer the real one than the gap without."], "caution": "Some of these results are doubtful; see the notes after them.", "structure": {"cell": {"a": 9.333, "b": 3.903, "c": 13.11}, "sites": [["Bi", "4c", 0.0166, 0.25, 0.155], ["In", "4c", 0.1571, 0.25, 0.5428], ["S", "4c", 0.1605, 0.25, 0.9776], ["S", "4c", 0.3053, 0.25, 0.7095], ["S", "4c", 0.4965, 0.25, 0.1153]], "relaxed_in": "r²SCAN+rVV10", "starting_structure": "a calculated one from the Alexandria database"}, "values": {"host_band_gap_eV": 2.17, "stable_charges": [1, -1], "further_charges_may_be_stable": true, "transition_levels": [{"charges": "+1/-1", "above_valence_band_eV": 0.38, "below_conduction_band_eV": 1.79}], "formation_energy_with_fermi_level_at_valence_band_top_eV": {"+1": 0.73, "-1": 1.5}, "formation_energy_with_fermi_level_in_mid_gap_eV": 0.41, "growth_for_these_energies": {"favours_the_defect": "most", "chemical_potentials_from_elements_at_0_K_eV": {"Pb": -1.43, "Bi": -1.13}, "in_equilibrium_with": ["elemental S", "solid Bi₂S₃ from the Materials Project", "solid PbIn₂S₄ from the Materials Project"]}}, "ground_state": {"method": "r²SCAN+rVV10", "program": "our DFT code", "energy_above_hull_meV_per_atom": 0, "magnetic_order": "none"}, "notes_on_the_results": {"notes": ["Aligned by the mean electrostatic potential, HSE06's valence-band top lies 0.31 eV below r²SCAN+rVV10's, and its conduction-band bottom 0.15 eV above r²SCAN+rVV10's, whose gap is 1.72 eV with the supercell's settings. These values leave out spin–orbit coupling, which narrows the ground state's gap by 0.32 eV. Unless it is said below, a deep level stays put while those edges move, so its depth changes by that edge's shift.", "The level (+1/−1) takes more than one electron at once, but there the charge 0 lies 0.09 eV higher with its hole self-trapped (and its self-interaction taken out), so near that a negative U isn't shown.", "At a charge of −1, it has 6 S at 2.80 to 3.12 Å, where Bi had 6 S at 2.66 to 3.09 Å. At a charge of +1, it has 6 S at 2.67 to 3.20 Å, where Bi had 6 S at 2.66 to 3.09 Å, and lies 0.3 Å off the site.", "The following capture's numbers are only for information, and aren't settled, since one of its two states is never stable. At a charge of 0 the defect can capture an electron from the conduction-band bottom, which frees 1.88 eV. The atoms then move, by 6.4 amu^½ Å in mass-weighted distance, and give 0.57 eV to phonons, so the emission peaks at 1.32 eV. Of that relaxation, 0.13 eV is the correction for the cell's size, mostly for the ions' polarisation beyond it. The motion and its forces are only those within the cell. By the forces that set off that motion, the phonons' mean energy is 16 meV, and so the Huang–Rhys factor is 35. That makes the band 0.23 eV wide at half its height in the cold, and 0.41 eV at 300 K. The two states' parabolas cross 0.77 eV up, which is the classical barrier to capture without light. Any error in HSE06's gap passes into these energies. This capture is at the level (0/−1), 0.29 eV above the valence-band top and 1.88 eV below the conduction-band bottom. That isn't among the levels above, since the state at a charge of 0 misses being stable by 0.09 eV where it comes nearest. In that state the hole traps itself. 61% of its orbital is on one S, with 6% on another S nearby. The first S's 2 bonds to In, of 2.71 Å, lengthen by 0.05 Å, its bond to Pb, of 2.85 Å, lengthens by 0.66 Å, and its 2 bonds to Bi, of 3.02 Å, lengthen by 0.03 Å. The S moves 0.32 Å relative to those neighbours.", "With the Fermi level at the valence-band top, the formation energy is 1.21 eV at a charge of 0. By these runs that charge is never stable.", "With the Fermi level less than 0.68 eV below the conduction-band bottom its energy is below zero, so it would form until it had pushed the Fermi level back.", "The remaining notes are on the crystal's structure and ground state.", "Learned potentials relaxed some other structures of this formula and put them higher, and DFT didn't calculate them, so one may still be lower."]}, "run_times": {"this_property": ["Our DFT code, r²SCAN single point, 2 runs (20 atoms): 10 s (20 k-points) and 20 s (84 k-points) on 4 vCPUs (AMD EPYC).", "Our DFT code, r²SCAN single point with band energies, 2 runs (20 atoms, 20 k-points): 10 s (bands at 32 k-points) and 13 s (bands at 67 k-points) on 16 vCPUs (AMD EPYC).", "Our DFT code, r²SCAN single point with band energies, 3 runs (20 atoms): from 15 s (20 k-points, bands at 10 k-points) to 16 s (20 k-points, bands at 17 k-points) on 4 vCPUs (AMD EPYC), summing to 46 s.", "Our DFT code, HSE06 single point with band energies (20 atoms, 24 k-points, bands at 3 k-points): 90 s on 32 vCPUs (AMD EPYC).", "Our DFT code, r²SCAN DFPT Γ-point phonons, permittivity and Born charges with their ground state (20 atoms, 36 k-points, further k-points of its own for the field's response): 70 s on 16 vCPUs (AMD EPYC).", "pydefect, finite-size charge corrections, 14 runs: 2 to 4 s each on 4 vCPUs (AMD EPYC), summing to 35 s.", "Its runs, timed or not, include those on the perfect crystal, and any on an element, but not those behind its hull of competing phases."]}}